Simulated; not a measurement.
{"material": "amorphous Si₁₄As₉Te₇₁S₆", "family": "selector and phase-change alloys", "design": {"base": "Te", "second": "S", "second_percent": 6, "third": "As", "third_percent": 9, "fourth": "Si", "fourth_percent": 14}, "nominal_atomic_percent": {"As": 9.0, "S": 6.0, "Si": 14.0, "Te": 71.0}, "method": "A learned potential (a NEP) cooled 6 melts of about 100 atoms (starting temperature 1200 K) at 0.7 K/ps, under 0.3 GPa, and another, PET-MAD, annealed them. r²SCAN+rVV10 then relaxed each glass's atoms and volume at 0 K. The melts were cooled under a load, which was chosen to bring six trial glasses near their measured densities. So fast a quench leaves more disorder than a real glass has, and the composition may really crystallise or unmix. VASP then calculated the cells in r²SCAN+rVV10 at one k-point, without spin. A learned potential proposes how the ions follow a strain or a field, and directions in which it slides are pinned. That can leave one cell's modulus a fifth too high. The moduli are Voigt's averages, an upper bound. Neighbours are counted within 0.4 Å of the sum of their covalent radii but not across four-membered rings, and their means are over the atoms. The mean bond length averages each kind of bond's median. The formation energy is from the elements' crystals and molecules, with no correction. The electrons' responses are plain r²SCAN's. The spectrum is of independent electrons on a finer mesh, with the empty bands raised by HSE06's shift. Tauc's line is fitted where α is 100,000 to 400,000 per cm. The index is at 1550 nm, from that spectrum alone. The index leaves out the defects' absorption, below the Tauc gap or under 0.25 eV in r²SCAN. A nearly gapless cell's index can be a fifth from the others'.", "check_against_measurements": {"summary": "Against measurements on chalcogenide films and glasses, this method's mean error, and its root-mean-square error in a change, were: density 3% low and 4% (32 cases, and 1 with no value); Young's modulus 14% low and 20% (32 cases); index 7% high and 11% (18 cases); dielectric constant κ 4% high and 24% (8 cases, and 2 with no value); Tauc gap 22% low and 29% (27 cases). Over amorphous materials of all sorts, they were 1% high and 2% for 50 bond lengths, and 1% high and 13% for 53 coordination numbers. Between like materials the Tauc gap did no better than predicting no change. There were too few cases to judge dielectric constant κ. No formation energy or thermal conductivity was compared.", "properties": {"density": {"bar": "met", "least_change_taken_as_resolved": "10%"}, "Young's modulus": {"bar": "missed, with an error in a change of 20%, against a bar of 13% and 44% for predicting no change", "least_change_taken_as_resolved": "22%"}, "refractive index": {"bar": "missed, with an error in a change of 11%, against a bar of 3.5% and 22% for predicting no change", "least_change_taken_as_resolved": "13%"}, "mean bond length": {"bar": "missed, with an error in a change of 2.7% among films, against a bar of 2% and 22% for predicting no change", "least_change_taken_as_resolved": "4%"}, "mean coordination number": {"bar": "missed, with an error in a change of 13% (15% among films), against a bar of 10% and 69% for predicting no change", "least_change_taken_as_resolved": "17%"}}, "failed": {"Tauc gap, between like materials": "an error in a change of 29%, against a bar of 9% and 24% for predicting no change"}}, "remarks": ["Tauc's line is fitted to the cells' mean r²SCAN spectrum of independent electrons, raised by that much, where α is 100,000 to 400,000 cm⁻¹."], "density_g_per_cm3": {"mean": 4.949, "standard_error": 0.035, "cells": 6}, "youngs_modulus_gpa": {"mean": 18.455, "standard_error": 0.7, "cells": 6}, "refractive_index": {"mean": 3.998, "standard_error": 0.12, "cells": 4}, "tauc_gap_ev": {"mean": 0.76, "standard_error": 0.083, "cells": 4}, "mean_coordination": {"mean": 2.477, "standard_error": 0.02, "cells": 6}, "mean_bond_length_angstrom": {"mean": 2.621, "standard_error": 0.006, "cells": 6}, "formation_energy_ev_per_atom": {"mean": 0.021, "standard_error": 0.002, "cells": 6}, "neighbours": {"As": {"As": {"number": 0.407, "median_distance_angstrom": 2.502}, "Si": {"number": 0.537, "median_distance_angstrom": 2.391}, "Te": {"number": 2.056, "median_distance_angstrom": 2.652}}, "S": {"Si": {"number": 2.0, "median_distance_angstrom": 2.151}}, "Si": {"As": {"number": 0.345, "median_distance_angstrom": 2.391}, "S": {"number": 0.857, "median_distance_angstrom": 2.151}, "Si": {"number": 0.143, "median_distance_angstrom": 2.349}, "Te": {"number": 2.655, "median_distance_angstrom": 2.532}}, "Te": {"As": {"number": 0.261, "median_distance_angstrom": 2.652}, "Si": {"number": 0.525, "median_distance_angstrom": 2.532}, "Te": {"number": 1.365, "median_distance_angstrom": 2.828}}}, "spectrum": {"note": "Near and below the gap it includes the defect states that so fast a quench leaves.", "photon_energy_ev": [0.3, 0.8, 1.3, 1.8, 2.3, 2.8, 3.3, 3.8], "epsilon_2": [0.0, 4.035, 5.402, 9.889, 13.227, 13.426, 11.719, 9.777]}, "notes_on_the_results": {"remarks": ["Cell 1 gave no response to a field. Its gap in r²SCAN is under 0.25 eV, which is too narrow for a finite field.", "Cell 2 gave no response to a field. Its gap in r²SCAN is under 0.25 eV, which is too narrow for a finite field.", "Cell 3 gave no response to a field. Its gap in r²SCAN is under 0.25 eV, which is too narrow for a finite field.", "Cell 4 gave no response to a field. Its gap in r²SCAN is under 0.25 eV, which is too narrow for a finite field.", "HSE06's highest filled and lowest empty levels at Γ, which may be a defect's, lie 0.19, 0.47, 0.45, 0.30 eV apart in the cells. It puts the six levels on each side of the gap 0.33 eV further apart, on average, than r²SCAN does.", "The cells' own indices are 3.769, 3.904, 4.329, 3.981, and those cells' mean density is 4.942 g/cm³.", "These cells' mean spectrum absorbs at the index's wavelength (α is about 40,000 cm⁻¹), so that figure is the real part."]}, "run_times": ["melt and quench on a learned NEP in LAMMPS, and an anneal on PET-MAD-S 1.6, 6 runs (97 to 102 atoms): 667 to 795 s each on 4 vCPUs (Intel Xeon).", "r²SCAN+rVV10 relaxation in VASP, 6 runs (97 to 102 atoms): 518 to 2,315 s each on 16 vCPUs (AMD EPYC, Intel Xeon).", "a step, with no result, 4 runs: 81 to 137 s each on 16 vCPUs (AMD EPYC, Intel Xeon).", "r²SCAN+rVV10 elastic constants in VASP, 6 runs (97 to 102 atoms): 1,099 to 2,087 s each on 16 vCPUs (AMD EPYC, Intel Xeon).", "HSE06 levels in VASP, 4 runs (97 to 102 atoms): 210 to 307 s each on 16 vCPUs (AMD EPYC, Intel Xeon).", "r²SCAN optical spectrum in VASP, 4 runs (97 to 102 atoms): 507 to 1,068 s each on 16 vCPUs (AMD EPYC, Intel Xeon)."]}